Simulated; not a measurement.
{"formula": "Ca2Pd4GaSi3", "space_group": "P-4m2", "property": "Bader charges", "method": {"name": "r²SCAN, with Bader's analysis of the density", "program": "our DFT code", "known_error": "In our tests on over 100 crystals, our DFT code's and VASP's mean charges of an element differed by 0.01 e in the median, and by about 0.3 e at most, in perchlorates, where our DFT code's match a calculation with all the electrons."}, "notes": ["Sites are numbered by element in the order of the structure's list, and are given only where an element's atoms differ by 0.05 e or more.", "A Bader charge is not an oxidation state: in a salt it's usually smaller, and in an alloy it also counts how the atoms share the space.", "Our own script averages the atoms' charges, and gives any maximum of the density on a bond between two like atoms of a non-metal or metalloid to those atoms.", "Electrons between the atoms, as in an electride, count as an atom's unless the density has a maximum there."], "structure": {"cell": {"a": 4.198, "c": 10.068}, "sites": [["Ca", "2g", 0, 0.5, 0.2508], ["Pd", "1a", 0, 0, 0], ["Pd", "1b", 0.5, 0.5, 0], ["Pd", "2g", 0, 0.5, 0.6362], ["Ga", "1c", 0.5, 0.5, 0.5], ["Si", "1d", 0, 0, 0.5], ["Si", "2g", 0, 0.5, 0.8743]], "relaxed_in": "r²SCAN", "starting_structure": "a calculated one from the Alexandria database"}, "values": {"mean_charges_e": {"Ca": 1.43, "Pd": -0.99, "Ga": 0.33, "Si": 0.26}, "charges_of_unlike_sites_e": {"Pd1": -0.83, "Pd2": -0.83, "Pd3": -1.16, "Si1": 0.11, "Si2": 0.34}, "mean_basin_volumes_Å3": {"Ca": 13.3, "Pd": 21.6, "Ga": 15.4, "Si": 16.3}}, "ground_state": {"method": "r²SCAN", "program": "our DFT code", "energy_above_hull_meV_per_atom": 30, "magnetic_order": "none"}, "run_times": {"this_property": ["Our DFT code, r²SCAN single point with Bader charges (10 atoms, 486 k-points): 41 s on 4 vCPUs (AMD EPYC)."]}}